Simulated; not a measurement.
{"formula": "TlDyS2", "space_group": "R-3m", "property": "electronic permittivity and Born charges", "method": {"name": "HSE06 perturbation theory, with the ions held, on the structure from r²SCAN+rVV10", "program": "our DFT code", "known_error": "In our tests of HSE06 on 19 crystals without moments, the electronic permittivity was typically 2% from the measured one, and at worst 35% too low, but no tested crystal had 4f in the core."}, "notes": ["The indices and the reflectance, at normal incidence, hold well below the gap and above the vibrations, and the polarisability is by Clausius and Mossotti's relation. A single permittivity is a mean over directions, and the single index and the reflectance follow from the mean electronic permittivity. The principal indices are listed lowest first, and the birefringence is their spread.", "Tensors have x along a and y in the plane of a and b, and a Born tensor is that of the atom at its site's listed position, with a row for each direction of the field.", "The structure's stability wasn't tested in HSE06.", "The values leave out spin–orbit coupling.", "The remaining notes are on the crystal's structure and ground state.", "Dy is calculated as trivalent, with its 4f electrons held in the core, so their moment and levels are left out. Its PAW file is pslibrary's, regenerated with an added f projector that was set by agreement with VASP.", "The gap in r²SCAN+rVV10 is typically 20 to 30% too narrow, by our tests.", "With spin–orbit coupling a gap in r²SCAN+rVV10 is usually too narrow, so it needn't be nearer the real one than the gap without.", "The ground state's values with spin–orbit coupling are our DFT code's without it, plus the changes that VASP finds in r²SCAN, since our DFT code can't add it with our PAW files that hold 4f electrons in the core."], "caution": "Some of these results are doubtful; see the notes after them.", "structure": {"cell": {"a": 3.984, "c": 22.374}, "sites": [["Tl", "3a", 0, 0, 0], ["Dy", "3b", 0, 0, 0.5], ["S", "6c", 0, 0, 0.2333]], "relaxed_in": "r²SCAN+rVV10", "starting_structure": "a calculated one from the Materials Project"}, "values": {"electronic_permittivity": 6.41, "refractive_index": 2.53, "principal_refractive_indices": [2.492, 2.492, 2.61], "birefringence": 0.118, "reflectance_below_the_gap": 0.188, "electronic_polarisability_Å3_per_formula_unit": 15.7, "electronic_permittivity_tensor": [[6.21, 0, 0], [0, 6.21, 0], [0, 0, 6.81]], "born_charges_e": [{"site": "Tl", "mean": 2.14, "tensor": [[1.66, 0, 0], [0, 1.66, 0], [0, 0, 3.09]]}, {"site": "Dy", "mean": 3.75, "tensor": [[4.17, 0, 0], [0, 4.17, 0], [0, 0, 2.91]]}, {"site": "S", "mean": -2.94, "tensor": [[-2.91, 0, 0], [0, -2.91, 0], [0, 0, -3.0]]}]}, "ground_state": {"method": "r²SCAN+rVV10", "program": "our DFT code", "energy_above_hull_meV_per_atom": 0, "magnetic_order_without_4f_moments": "none"}, "notes_on_the_results": {"notes": ["The field's k-mesh was a little too coarse. So HSE06's response is corrected by two thirds of the change that r²SCAN shows from that mesh to a converged one, since HSE06's electronic permittivity changed by about that share in our tests. Uncorrected, the mean electronic permittivity is 6.20.", "The remaining notes are on the crystal's structure and ground state.", "The ground state's band edges weren't searched for again with spin–orbit coupling, so its gap with that may be too wide."]}, "run_times": {"this_property": ["Our DFT code, HSE06 single point (4 atoms, 49 k-points): 12 s on 16 vCPUs (AMD EPYC).", "Our DFT code, HSE06 DFPT permittivity and Born charges with their ground state (4 atoms, 49 k-points): 1.9 min on 16 vCPUs (Intel Xeon).", "Our DFT code, r²SCAN DFPT permittivity and Born charges with their ground state, 2 runs (4 atoms): 29 s (49 k-points) and 2.7 min (196 k-points, 256-point k-mesh for the field's response in a reduced basis, 1,920-point k-mesh for the sum of the electric susceptibility) on 4 vCPUs (AMD EPYC).", "Together these used 46 vCPU-minutes."]}}